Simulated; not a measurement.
{"formula": "ZrCo3P2", "space_group": "C2/m", "property": "Bader charges", "method": {"name": "r²SCAN, with Bader's analysis of the density", "program": "our DFT code", "known_error": "In our tests on over 100 crystals, our DFT code's and VASP's mean charges of an element differed by 0.01 e in the median, and by about 0.3 e at most, in perchlorates, where our DFT code's match a calculation with all the electrons."}, "notes": ["Sites are numbered by element in the order of the structure's list, and are given only where an element's atoms differ by 0.05 e or more.", "A Bader charge is not an oxidation state: in a salt it's usually smaller, and in an alloy it also counts how the atoms share the space.", "Our own script averages the atoms' charges, and gives any maximum of the density on a bond between two like atoms of a non-metal or metalloid to those atoms.", "Electrons between the atoms, as in an electride, count as an atom's unless the density has a maximum there.", "The remaining notes are on the crystal's structure and ground state.", "r²SCAN puts the magnetic metals Cr, Fe and Co too low in energy beside many of their compounds, so one that has been made can seem unstable, most of all where that element is among its competing phases.", "r²SCAN can give a metal moments that are too large, or that the real one lacks, and can choose the wrong order."], "caution": "The crystal's structure or ground state is in some doubt; see the notes after the results.", "structure": {"cell": {"a": 14.506, "b": 3.577, "c": 8.858, "beta": 107.5}, "sites": [["Zr", "2a", 0, 0, 0], ["Zr", "4i", 0.1532, 0, 0.6916], ["Co", "2d", 0, 0.5, 0.5], ["Co", "4i", 0.0419, 0, 0.3336], ["Co", "4i", 0.2181, 0, 0.3917], ["Co", "4i", 0.322, 0, 0.0363], ["Co", "4i", 0.3785, 0, 0.7962], ["P", "4i", 0.1991, 0, 0.1328], ["P", "4i", 0.3608, 0, 0.5465], ["P", "4i", 0.4628, 0, 0.218]], "relaxed_in": "r²SCAN", "starting_structure": "a calculated one from the Alexandria database"}, "values": {"mean_charges_e": {"Zr": 1.76, "Co": -0.05, "P": -0.81}, "charges_of_unlike_sites_e": {"P1": -0.83, "P2": -0.69, "P3": -0.91}, "mean_basin_volumes_Å3": {"Zr": 12.6, "Co": 10.7, "P": 14.2}}, "ground_state": {"method": "r²SCAN", "program": "our DFT code", "energy_above_hull_meV_per_atom": 50, "magnetic_order": "ferrimagnetic", "kind_of_order_is_decided_in_this_method": false}, "notes_on_the_results": {"notes": ["The remaining notes are on the crystal's structure and ground state.", "The magnetic order is undecided, since the lowest states are too close to rank with confidence."]}, "run_times": {"this_property": ["Our DFT code, r²SCAN single point with Bader charges (18 atoms, 480 k-points, spin-polarised): 2.3 min on 16 vCPUs (AMD EPYC)."]}}